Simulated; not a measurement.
{"formula": "BiCuOSe", "space_group": "P4/nmm", "property": "sound speeds, the Debye temperature, and rough estimates of the thermal conductivity", "method": {"name": "Christoffel's equation for sound, starting from the crystal as relaxed in LDA", "program": "dft", "run_in": "LDA", "by_quantity": ["Debye temperature, longitudinal speed of sound, transverse speed of sound: LDA, from the elastic constants"], "in_general": "The elastic constants, from strained cells in the ground state's own method, give the speeds and the Debye temperature. Cahill's model gives the conductivity of a glass, and Slack's formula a rough one for the crystal, with no scattering calculated and the anharmonicity guessed from Poisson's ratio. In our test on 51 measured crystals, with r²SCAN's elastic constants, Slack's was typically off by a factor of 2.6, either way. The ground state's own program gives the stresses. Our own scripts fit the elastic constants to them, and apply the published formulas."}, "values": {"longitudinal_sound_speed_of_a_polycrystal_in_km/s": 3.96, "shear_sound_speed_of_a_polycrystal_in_km/s": 2.02, "Debye_mean_of_the_sound_speeds_in_km/s": 2.25, "highest_sound_speed_in_any_direction_in_km/s": 4.27, "lowest_sound_speed_in_any_direction_in_km/s": 1.84, "acoustic_impedance_of_a_polycrystal_in_MRayl": 36.9, "Debye_temperature_from_the_elastic_constants_in_K": 264, "least_lattice_thermal_conductivity_at_300_K_by_Cahill's_model_in_W/(m_K)": 0.65, "lattice_thermal_conductivity_at_300_K_by_Slack's_formula_in_W/(m_K)": 2.9}, "structure": {"origin_choice": 2, "cell": {"a": 3.858, "c": 8.816}, "sites": [["Bi", "2c", 0.25, 0.25, 0.3576], ["Cu", "2a", 0.75, 0.25, 0], ["O", "2b", 0.75, 0.25, 0.5], ["Se", "2c", 0.25, 0.25, 0.8279]], "relaxed_in": "LDA", "starting_structure": "a calculated one from the Materials Project"}, "notes_on_the_results": {"notes": ["Sound, from the elastic constants by the DFT code's LDA: in a polycrystal 3.96 km/s lengthwise and 2.02 in shear, from a bulk modulus of 95.5 GPa, a shear modulus of 38.0 GPa and a density of 9.30 g/cm³. Its acoustic impedance is 36.9 MRayl.", "The three waves' speeds in km/s are 4.25, 2.27 and 1.95 along a; 3.43, 1.95 and 1.95 along c. Over all directions they range from 1.84 to 4.27.", "Debye temperature: 264 K, from a mean speed of 2.25 km/s, which is over the single crystal's directions and weights the slowest waves most.", "Cahill's model gives 0.65 W/(m K) at 300 K for the conductivity that its lattice would have as a glass, which is roughly the least that it could have.", "Slack's formula gives 2.9 W/(m K) at 300 K, for 8 atoms in the primitive cell and a Grüneisen parameter of 1.93, which is only guessed from Poisson's ratio, 0.32. No scattering of phonons was calculated."]}, "run_times": {"this_calculation": ["LDA relaxation in a fixed cell for the elastic constants, 5 runs (8 atoms, 2,592 k-points): from 8 s (1 step) to 2.0 min (6 steps) on 16 vCPUs (AMD EPYC), summing to 6.2 min.", "LDA single point for the elastic constants (8 atoms, 2,592 k-points): 28 s on 4 vCPUs (AMD EPYC).", "Together these used 1.7 vCPU-hours."]}}